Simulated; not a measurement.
{"formula": "K2Mn(SO4)2·4H2O", "space_group": "P-1", "property": "orbital make-up of the electronic states", "method": {"name": "r²SCAN+U (U = 1.7 eV on Mn), with Löwdin's projections of the states", "program": "our DFT code", "known_error": "In our tests on eleven compounds of Cr to Ni, VASP's U, which acts on other orbitals than our DFT code's, gave the d states 1 to 9 points more of the valence edge, in one made the lowest empty state another band's, and moved the d states' centre up by up to 0.4 eV and the anion's p down by up to 0.6 in the five where those were compared, while another choice of orbitals often changes a share by 10 to 60% of itself."}, "notes": ["Our DFT code projects the states on free atoms' orbitals, made orthogonal by Löwdin's method, and our own script averages over energy, so counts and shares are approximate.", "A shell's centre is the mean energy of the middle 80% of its filled states, over all its element's atoms, and its marks are the means around their 10% and 90% points. Its count includes its share of the bonds, so a formally empty shell has one too.", "What a shell has below the lowest energy that is counted, as in the 2s bands of N, O and F, is left out, so its count can be short.", "Energies are from the valence-band top, and states are counted down to −12 eV, or −17 for K 3p. A shell may have gaps between its marks, so its centre is a mean and needn't be a level. Weight in a distant band can pull a mark far out, and the centre too.", "The U lowers the filled states of the shell that it acts on and raises the empty ones, so these figures depend on its size.", "The shares of the highest filled and the lowest empty state are means over any states that are degenerate with them. Those within 0.3 eV can differ, since a flatter band nearby can outweigh that state.", "The remaining notes are on the crystal's structure and ground state.", "In our tests on oxides of divalent Mn or Ni, the gap in r²SCAN with a U was mostly too narrow, by up to 1.8 eV.", "r²SCAN+U can choose the wrong magnetic order, or give one to a crystal that really has none."], "caution": "Some of these results are doubtful; see the notes after them.", "structure": {"cell": {"a": 7.686, "b": 7.691, "c": 9.876, "alpha": 85.13, "beta": 86.99, "gamma": 77.15}, "sites": [["K", "2i", 0.0803, 0.5849, 0.7665], ["K", "2i", 0.3976, 0.9415, 0.269], ["Mn", "1a", 0, 0, 0], ["Mn", "1h", 0.5, 0.5, 0.5], ["H", "2i", 0.0579, 0.7712, 0.2332], ["H", "2i", 0.1456, 0.7133, 0.4596], ["H", "2i", 0.1739, 0.6771, 0.1151], ["H", "2i", 0.2171, 0.9455, 0.7667], ["H", "2i", 0.2504, 0.8312, 0.5374], ["H", "2i", 0.3217, 0.8342, 0.8869], ["H", "2i", 0.4559, 0.4278, 0.785], ["H", "2i", 0.462, 0.4017, 0.2234], ["S", "2i", 0.2068, 0.2053, 0.5446], ["S", "2i", 0.2918, 0.291, 0.0234], ["O", "2i", 0.0435, 0.2966, 0.6204], ["O", "2i", 0.1316, 0.7943, 0.152], ["O", "2i", 0.1671, 0.1982, 0.4023], ["O", "2i", 0.1725, 0.1669, 0.0675], ["O", "2i", 0.1962, 0.4764, 0.0429], ["O", "2i", 0.2003, 0.877, 0.8537], ["O", "2i", 0.2598, 0.7155, 0.4991], ["O", "2i", 0.27, 0.0205, 0.6089], ["O", "2i", 0.3468, 0.2736, 0.8787], ["O", "2i", 0.3503, 0.3027, 0.558], ["O", "2i", 0.4505, 0.2422, 0.1105], ["O", "2i", 0.4925, 0.4905, 0.2783]], "relaxed_in": "r²SCAN+U (U = 1.7 eV on Mn)", "starting_structure": "a calculated one from the Materials Project"}, "values": {"filled_shells": {"K 3p": {"electrons_per_atom": 6.0, "centre_eV": -11.97, "lower_mark_eV": -12.0, "upper_mark_eV": -11.9}, "Mn 3d": {"electrons_per_atom": 5.2, "centre_eV": -1.77, "lower_mark_eV": -4.8, "upper_mark_eV": -0.1}, "H 1s": {"electrons_per_atom": 0.4, "centre_eV": -8.07, "lower_mark_eV": -9.5, "upper_mark_eV": -5.5}, "S 3p": {"electrons_per_atom": 1.2, "centre_eV": -6.74, "lower_mark_eV": -7.9, "upper_mark_eV": -4.5}, "O 2p": {"electrons_per_atom": 5.0, "centre_eV": -4.0, "lower_mark_eV": -8.0, "upper_mark_eV": -1.3}}, "shares_within_0.3_eV_of_the_valence_band_top_percent": {"Mn 3d": 61, "O 2p": 33, "the rest": 5}, "shares_within_0.3_eV_of_the_conduction_band_bottom_percent": {"H 1s": 11, "O 2p": 2, "the rest": 86}, "shares_of_the_highest_filled_state_percent": {"Mn 3d": 60, "O 2p": 35, "the rest": 4}, "shares_of_the_lowest_empty_state_percent": {"H 1s": 11, "O 2p": 1, "the rest": 88}, "other_spins_edge_below_the_valence_band_top_eV": 1.07, "other_spins_edge_above_the_conduction_band_bottom_eV": 0.19, "top_and_bottom_have_opposite_spins": false}, "ground_state": {"method": "r²SCAN+U", "program": "our DFT code", "energy_above_hull_meV_per_atom": 1, "magnetic_order": "ferromagnetic", "kind_of_order_is_decided_in_this_method": false}, "notes_on_the_results": {"notes": ["The highest energy at which K 3p holds most of the states is −11.87 eV, and the next band begins 1.60 eV above that.", "The rest of the states lies in shells that aren't named, such as most elements' outer s, or in no orbital, as between the atoms. At the conduction-band bottom it is so large that the named shells are a poor description. Most metals' empty p shells aren't projected on, so their neighbours' counts and shares take in part of that weight.", "The remaining notes are on the crystal's structure and ground state.", "The crystal's relaxation began in space group P1 with 50 atoms in the primitive cell, and ended within 0.03 Å of the higher symmetry of space group P-1.", "The magnetic order is undecided, since the lowest states are too close to rank with confidence.", "The gap depends on the order: in r²SCAN+U and on the same k-points, another state, with opposed spins and no net moment, has a gap that is 0.11 eV wider."]}, "run_times": {"this_property": ["Our DFT code, r²SCAN+U single point with density of states (50 atoms, 48 k-points, 384-point k-mesh for the density of states, spin-polarised): 18 min on 16 vCPUs (Intel Xeon)."]}}